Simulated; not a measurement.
{"formula": "Ni5RhSe12", "space_group": "C2/m", "property": "magnetic ground state among collinear orders", "method": {"name": "r²SCAN+rVV10", "program": "dft", "known_error": "On metals of V to Ni other than oxides and halides in our tests, it told rightly whether a magnet has a net moment or is an antiferromagnet in 82 of 96, made strong magnets' net moments 14% too large on average, and gave moments to 13 of 22 that have no magnetic order. Its competing phases and elements may have used any of our builds. Put on one zero, their energies agreed within 0.13 meV per atom in nine of ten, but about one magnetic run in fifty ended in another state."}, "values": {"magnetic_order": "none", "kind_of_order_is_decided_in_this_method": true, "net_moment_μB_per_formula_unit": 0.0}, "structure": {"cell": {"a": 6.157, "b": 10.666, "c": 10.556, "beta": 78.8}, "sites": [["Ni", "2a", 0, 0, 0], ["Ni", "4g", 0, 0.3335, 0], ["Ni", "4h", 0, 0.1667, 0.5], ["Rh", "2d", 0, 0.5, 0.5], ["Se", "4i", 0.1939, 0, 0.3798], ["Se", "4i", 0.3725, 0, 0.8828], ["Se", "8j", 0.1279, 0.1666, 0.1165], ["Se", "8j", 0.2132, 0.3271, 0.3795]], "relaxed_in": "r²SCAN+rVV10", "starting_structure": "a calculated one from the Alexandria database"}, "ground_state": {"method": "r²SCAN+rVV10", "program": "dft", "energy_above_hull_meV_per_atom": 15}, "notes_on_the_results": {"notes": ["No lower state came from starting with parallel or opposed spins."]}}